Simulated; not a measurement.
{"material": "HfO2 with La on 6.25% of the cation sites and compensating vacancies on 1.56% of the O sites, as a (111) film at +2% biaxial strain", "series": ["Fluorite oxides with 2 La on cation sites and 1 anion vacancy, in a cell of 32 formula units, as a (111) film at +2% strain: the host changes", "HfO2 with 2 X on cation sites and 1 anion vacancy, in a cell of 32 formula units, as a (111) film at +2% strain: the element X changes", "HfO2 with 2 La on cation sites and 1 anion vacancy, in a cell of 32 formula units, as a (111) film: the strain changes", "HfO2 with 2n La on cation sites and n anion vacancies, in a cell of 32 formula units, as a (111) film at +2% strain: the number n changes"], "method": "Plane-wave PAW DFT in our DFT code, with static nuclei, in a neutral periodic cell of 32 formula units, Hf30La2O63. Structures were searched with the learned potential PET-MAD, which also proposed the steps, and relaxed on r²SCAN+rVV10's forces at the k-point (¼, ¼, ¼). Values in r²SCAN, PBEsol and LDA are each relaxed again in that functional, on its own lattice, and HSE06's are single points on the r²SCAN+rVV10 structures. Energies, gaps and charges are taken on four k-points that include Γ, after a search for lower electronic states, which also tries spin in the main method, and in the others if the gap is narrow. A gap is between the last filled and the first empty level there, a defect's included. The smooth cutoff is centred at 570 eV, or 510 eV in HSE06. The film is a bulk cell with no surfaces, whose plane is held at this strain from the same composition's stress-free polar phase (positive is tensile). It can stretch and shear out of that plane. The polar phase's long axis is a, its polar and spacer layers alternate along b, and its polar axis is c. Space groups are those of the pure oxides. The starting state was tested for a plateau by relaxing its atoms further, towards 0.001 eV/Å, and then its cell if they moved, and any fall of over 0.5 meV per formula unit was kept. The reversed states and any minimum on a route weren't tested so. The cations are in one fixed quasi-random arrangement. Coordinations are Hoppe's effective ones, with their weighted bond lengths. The dopants' and vacancies' sites aren't searched again in the reversed state, so it can differ in energy. Uniform reversal is a climbing elastic band on which the rows of anions along c are held in step, as is the ions' net shift along a and b. The atoms are otherwise free. A barrier is its top over the starting state. That top wasn't tested for a second unstable direction, so a lower way may lie beside it. The polarisation is half the charge that a reversal moves along c, by Berry phases. Those phases, and the images' and the reversed state's energies, are at (¼, ¼, ¼). The steepest slope is the field along c at which the band's own path would run downhill throughout. Nothing is relaxed in a field, so it only estimates the intrinsic coercive field. Real films switch by nuclei and moving walls, at lower fields. The free path holds no atoms, and its barrier depends on the cell's size. It was searched with PET-MAD, on which its way between the saddles rests. The other methods have only the saddle that is highest in the main one.", "known_errors": ["The checks against measurements give mean differences, for r²SCAN+rVV10 unless another method is named. Our marks were set beforehand. A value's is in brackets, and changes between compositions or stresses have to be within 50% of their size, with 80% going the right way.", "The polarisation by the tetragonal route, against spontaneous ones inferred from Y-doped HfO2 films: 12% off on 3 values (mark 20%). This met our marks.", "That polarisation, against √3 times the remanent one of (111) HfO2 films with Ce, Y or Zr: 2.1 times as large on 5 values (mark 20%); the changes are 46% off; 2 of 2 go the right way. This missed our marks. A remanent value counts only the part of a film that is polar and switches.", "The steepest slope of a uniform reversal's energy against its polarisation, on the route where it's least, against the coercive fields along c of (111) HfO2 films with Ce, Y or Zr: 7.7 times as large on 5 values (mark 50%). This missed our marks. Films switch by nuclei and moving walls.", "Barriers have no measured values. Other dopants weren't checked, nor the effects of vacancies or strain.", "VASP's r²SCAN+rVV10 differs by 4% on 22 barriers (of 74 meV per formula unit on average).", "In undoped crystals, on 24 barriers (of 106 meV per formula unit on average), the differences from the RPA are 5% for r²SCAN+rVV10, 7% for r²SCAN, 5% for PBEsol, 9% for LDA and 12% for HSE06.", "The free path is searched twice, the second time harder, and the lower sound one is kept. ", "Our DFT code warns that the Berry phases' mesh is coarse, but 2×2×4 k-points changed 15 polarisations by 0.3% at most.", "Another quasi-random arrangement of the dopants changed 48 uniform barriers by 11% on average, and 37 meV per formula unit at most."], "doubts": ["Some of these results are doubtful; see the notes after them."], "starting_state": {"r²SCAN+rVV10": {"a_b_c_A": [5.308, 5.088, 5.122], "angles_deg": [91.4, 91.4, 91.3], "volume_per_cation_site_A3": 34.55, "by_element": {"La": {"coordination": 6.5, "bond_A": 2.406, "bader_charge_e": 2.14}, "Hf": {"coordination": 6.5, "bond_A": 2.137, "bader_charge_e": 2.73}, "O": {"coordination": 3.3, "bond_A": 2.144, "bader_charge_e": -1.37}}, "mean_anion_shifts_from_fluorite_A": {"tetragonal_along_a": 0.359, "polar_along_c": 0.254, "antipolar_along_c": 0.263}, "mean_stress_in_the_plane_GPa": 6.4}, "gap_eV": {"r²SCAN+rVV10": 4.02, "HSE06": 5.1}}, "uniform_reversal": {"by the tetragonal structure": {"motion": "The threefold oxygens go back through their fluorite sites, and the same layers end polar.", "polarisation_uC_per_cm2": {"r²SCAN+rVV10": 42.5, "r²SCAN": 39.8, "PBEsol": 42.8, "LDA": 45.6}, "steepest_slope_as_a_field_there_and_back_MV_per_cm": {"r²SCAN+rVV10": [20.7, 6.5], "r²SCAN": [25.4, 5.9], "PBEsol": [20.7, 6.1], "LDA": [10.6, 7.9]}, "r²SCAN+rVV10": {"tetragonal_minimum": "a distorted one, in which only 11% of the Hf and Zr that could have eight bonds keep them", "polarisation_normal_to_the_film_uC_per_cm2": 24.1, "anions'_mean_travel_against_the_cations_A": 0.484, "effective_charge_of_an_anion_over_that_travel_e": -1.92, "images": {"charge_switched_uC_per_cm2": [0.0, 8.8, 19.4, 31.0, 38.6, 46.1, 51.9, 54.2, 59.2, 65.3, 71.6, 78.3, 84.9], "largest_force_left_eV_per_A": 0.05}}, "top": {"r²SCAN+rVV10": {"a_b_c_A": [5.284, 5.109, 5.098], "angles_deg": [91.5, 92.0, 91.3], "volume_per_cation_site_A3": 34.36, "by_element": {"La": {"coordination": 6.8, "bond_A": 2.381, "bader_charge_e": 2.14}, "Hf": {"coordination": 6.2, "bond_A": 2.123, "bader_charge_e": 2.73}, "O": {"coordination": 3.1, "bond_A": 2.133, "bader_charge_e": -1.37}}, "mean_anion_shifts_from_fluorite_A": {"tetragonal_along_a": 0.318, "polar_along_c": -0.113, "antipolar_along_c": -0.101}, "mean_stress_in_the_plane_GPa": 2.8}, "gap_eV": {"r²SCAN+rVV10": 3.88, "HSE06": 4.96}}}, "with the layers changing roles": {"motion": "The spacer layers turn polar as the polar ones turn into spacers. Halfway is the Pbcn structure, or the tetragonal one where the antipolar shift vanishes.", "HSE06_along_the_band": {"about": "The r²SCAN+rVV10 top is image 8, where the start is 0. HSE06 was run on each inner image whose r²SCAN+rVV10 energy over the start is positive and exceeds 80% of HSE06's at that top, and its highest counts as its top. Its own path wasn't relaxed."}, "another_way": "In r²SCAN+rVV10 this band keeps an antipolar shift halfway, as the Pbcn structure does. A second band to the same state, begun by the tetragonal structure, has a barrier of 39.3 meV per formula unit. So this route's other values aren't for the lowest way to that state. It's also under the other routes' barriers to reversal.", "polarisation_uC_per_cm2": {"r²SCAN+rVV10": 39.5, "r²SCAN": 37.2}, "steepest_slope_as_a_field_there_and_back_MV_per_cm": {"r²SCAN": [8.4, 10.1]}, "no_field": "In r²SCAN+rVV10 the band takes another way, or is too irregular for one.", "antipolar_shift_near_halfway_A": {"r²SCAN+rVV10": 0.29, "r²SCAN": 0.31}, "r²SCAN+rVV10": {"polarisation_normal_to_the_film_uC_per_cm2": 22.4, "anions'_mean_travel_against_the_cations_A": 0.446, "effective_charge_of_an_anion_over_that_travel_e": -1.94, "images": {"charge_switched_uC_per_cm2": [0.0, 7.4, 14.8, 22.3, 30.8, 45.4, 42.6, 44.7, 48.1, 58.2, 67.6, 75.1, 78.9], "largest_force_left_eV_per_A": 0.04}}, "top": {"r²SCAN+rVV10": {"a_b_c_A": [5.451, 5.064, 5.171], "angles_deg": [91.1, 89.3, 89.9], "volume_per_cation_site_A3": 35.68, "by_element": {"La": {"coordination": 6.5, "bond_A": 2.401, "bader_charge_e": 2.15}, "Hf": {"coordination": 5.8, "bond_A": 2.093, "bader_charge_e": 2.73}, "O": {"coordination": 2.9, "bond_A": 2.101, "bader_charge_e": -1.37}}, "mean_anion_shifts_from_fluorite_A": {"tetragonal_along_a": 0.435, "polar_along_c": -0.02, "antipolar_along_c": 0.279}, "mean_stress_in_the_plane_GPa": 2.2}, "gap_eV": {"r²SCAN+rVV10": 4.14, "HSE06": 5.22}}}, "across the cation planes": {"motion": "The threefold oxygens go on through a plane of cations, by the Pbcm structure. That moves charge the opposite way to the other two routes.", "polarisation_uC_per_cm2": {"r²SCAN+rVV10": 69.9, "r²SCAN": 71.8, "PBEsol": 70.0, "LDA": 69.2}, "steepest_slope_as_a_field_there_and_back_MV_per_cm": {"r²SCAN+rVV10": [19.2, 17.7], "r²SCAN": [19.3, 18.1], "PBEsol": [19.2, 18.0], "LDA": [20.4, 18.8]}, "r²SCAN+rVV10": {"polarisation_normal_to_the_film_uC_per_cm2": 39.8, "anions'_mean_travel_against_the_cations_A": 0.749, "effective_charge_of_an_anion_over_that_travel_e": -2.04, "images": {"charge_switched_uC_per_cm2": [0.0, 8.2, 19.1, 32.3, 48.7, 67.0, 86.9, 104.5, 119.5, 131.6, 139.9], "largest_force_left_eV_per_A": 0.04}}, "top": {"r²SCAN+rVV10": {"a_b_c_A": [5.342, 5.028, 5.071], "angles_deg": [92.7, 91.6, 91.6], "volume_per_cation_site_A3": 33.98, "by_element": {"La": {"coordination": 6.5, "bond_A": 2.431, "bader_charge_e": 2.14}, "Hf": {"coordination": 6.1, "bond_A": 2.126, "bader_charge_e": 2.71}, "O": {"coordination": 3.0, "bond_A": 2.123, "bader_charge_e": -1.36}}, "mean_anion_shifts_from_fluorite_A": {"tetragonal_along_a": 0.348, "polar_along_c": 0.607, "antipolar_along_c": 0.603}, "mean_stress_in_the_plane_GPa": 7.0}, "gap_eV": {"r²SCAN+rVV10": 4.03, "HSE06": 5.08}}}}, "easiest_uniform_route": {"r²SCAN+rVV10": "with the layers changing roles", "r²SCAN": "with the layers changing roles", "note": "r²SCAN+rVV10 counts the second band with the layers changing roles. The other methods have only the first bands."}, "r²SCAN+rVV10_structure_at_the_top_by_the_tetragonal_structure": {"cell_A": [[10.566, -0.074, -0.189], [-0.171, 10.215, -0.189], [-0.171, -0.074, 10.194]], "fractional_positions": {"La": "0.9912 0.0014 0.0218; 0.2584 0.4934 0.2742", "Hf": "0.9949 0.0031 0.5264; 0.0156 0.2408 0.2786; 0.0018 0.2603 0.7721; 0.9858 0.5094 0.0292; 0.9917 0.4976 0.5236; 0.0152 0.7432 0.2808; 0.0102 0.7430 0.7723; 0.2519 0.9938 0.2748; 0.2576 0.9930 0.7652; 0.2326 0.2379 0.0080; 0.2480 0.2370 0.5304; 0.2549 0.5014 0.7781; 0.2362 0.7462 0.0286; 0.2432 0.7351 0.5307; 0.4835 0.0152 0.0284; 0.4917 0.0069 0.5255; 0.5166 0.2440 0.2842; 0.4992 0.2604 0.7796; 0.5050 0.5204 0.0167; 0.4985 0.5113 0.5307; 0.5160 0.7489 0.2749; 0.5089 0.7617 0.7698; 0.7576 0.0048 0.2747; 0.7557 0.9931 0.7584; 0.7373 0.2400 0.0203; 0.7462 0.2362 0.5273; 0.7526 0.4973 0.2699; 0.7523 0.4979 0.7701; 0.7391 0.7484 0.0199; 0.7480 0.7374 0.5167", "O": "0.1517 0.1306 0.1560; 0.1065 0.1005 0.3941; 0.1490 0.1124 0.6436; 0.1053 0.1372 0.8878; 0.0894 0.3647 0.1291; 0.1568 0.3439 0.3962; 0.0904 0.3647 0.6337; 0.1548 0.3754 0.8851; 0.1358 0.6231 0.1474; 0.1051 0.6154 0.4118; 0.1472 0.6163 0.6601; 0.0958 0.6251 0.9069; 0.1036 0.8599 0.1482; 0.1788 0.8485 0.3820; 0.0910 0.8590 0.6268; 0.1628 0.8626 0.8777; 0.3915 0.1693 0.1414; 0.3564 0.1286 0.4034; 0.3985 0.1285 0.6538; 0.3429 0.1246 0.8970; 0.4227 0.3777 0.3935; 0.3450 0.3773 0.6494; 0.3969 0.3784 0.9123; 0.3969 0.6342 0.1411; 0.3724 0.6464 0.4110; 0.3965 0.6266 0.6554; 0.3496 0.6334 0.9004; 0.3301 0.9109 0.1102; 0.4253 0.9011 0.3586; 0.3455 0.8843 0.6213; 0.4158 0.8970 0.8676; 0.6375 0.1212 0.1502; 0.6111 0.1076 0.4001; 0.6435 0.1212 0.6484; 0.5872 0.1351 0.9038; 0.5624 0.3837 0.1493; 0.6766 0.3494 0.3774; 0.5934 0.3700 0.6396; 0.6498 0.3791 0.8908; 0.6484 0.6251 0.1444; 0.6089 0.6060 0.3935; 0.6493 0.6213 0.6439; 0.5997 0.6288 0.8897; 0.5734 0.8623 0.1207; 0.6735 0.8504 0.3690; 0.5929 0.8667 0.6257; 0.6620 0.8697 0.8759; 0.8788 0.1552 0.1515; 0.8604 0.1343 0.4003; 0.8984 0.1349 0.6442; 0.8359 0.1400 0.8844; 0.8213 0.4050 0.1102; 0.9192 0.3956 0.3625; 0.8412 0.3879 0.6250; 0.9066 0.3946 0.8723; 0.8956 0.6466 0.1407; 0.8561 0.6328 0.3898; 0.8975 0.6349 0.6374; 0.8461 0.6335 0.8917; 0.8208 0.8940 0.1267; 0.9245 0.8942 0.3658; 0.8346 0.8971 0.6031; 0.9023 0.8818 0.8467"}}, "notes_on_the_results": {"doubts": ["In PBEsol, the reversed state of the route with the layers changing roles distorted past our own limits for counting it as that phase, or changed its variant. It ended 0.27 Å rms from the pure polar phase, with 3 atoms over 0.7 Å from its sites, and 28% of the way to the monoclinic phase.", "In LDA, the reversed state of the route with the layers changing roles distorted past our own limits for counting it as that phase, or changed its variant. It ended 0.28 Å rms from the pure polar phase, with 3 atoms over 0.7 Å from its sites, and 27% of the way to the monoclinic phase."]}, "run_times": ["tighter r²SCAN+rVV10 relaxations of the phases in our DFT code, 7 runs (95 atoms): 63 to 163 s each on 8 vCPUs (AMD EPYC 9755, Intel Xeon).", "one route's r²SCAN+rVV10 relaxations and elastic bands in our DFT code, with starts and steps from PET-MAD, 5 runs (95 atoms): 852 to 1,450 s each on 8 vCPUs (AMD EPYC 9755, Intel Xeon 6975P-C).", "a search for paths with PET-MAD, and its r²SCAN+rVV10 saddles in our DFT code, 2 runs (95 atoms): 1,377 to 2,296 s each on 16 vCPUs (Intel Xeon 6975P-C, Intel Xeon Platinum 8488C).", "r²SCAN+rVV10 single points in our DFT code, with a search for lower electronic states and Bader charges (95 atoms): 2,827 s on 8 vCPUs (AMD EPYC 9755).", "the phases, bands and saddle relaxed again in r²SCAN, in our DFT code, with steps from PET-MAD (95 atoms): 2,894 s on 8 vCPUs (AMD EPYC 9755).", "tighter r²SCAN relaxations of the phases in our DFT code (95 atoms): 545 s on 8 vCPUs (AMD EPYC 9755).", "r²SCAN single points in our DFT code, with a search for lower electronic states (95 atoms): 1,142 s on 8 vCPUs (AMD EPYC 9755).", "the phases, bands and saddle relaxed again in PBEsol, in our DFT code, with steps from PET-MAD (95 atoms): 1,675 s on 8 vCPUs (AMD EPYC 9755).", "tighter PBEsol relaxations of the phases in our DFT code (95 atoms): 476 s on 8 vCPUs (AMD EPYC 9755).", "PBEsol single points in our DFT code, with a search for lower electronic states (95 atoms): 263 s on 8 vCPUs (AMD EPYC 9755).", "the phases, bands and saddle relaxed again in LDA, in our DFT code, with steps from PET-MAD (95 atoms): 1,910 s on 8 vCPUs (AMD EPYC 9755).", "tighter LDA relaxations of the phases in our DFT code (95 atoms): 223 s on 8 vCPUs (AMD EPYC 9755).", "LDA single points in our DFT code, with a search for lower electronic states (95 atoms): 269 s on 8 vCPUs (AMD EPYC 9755).", "HSE06 single points in our DFT code, with a search for lower electronic states, 2 runs (95 atoms): 84 to 92 s each on one H100.", "r²SCAN+rVV10 single points in our DFT code, with a search for lower electronic states and Berry phases (95 atoms): 5,591 s on 8 vCPUs (Intel Xeon Platinum 8488C).", "r²SCAN single points in our DFT code, with a search for lower electronic states and Berry phases (95 atoms): 3,420 s on 8 vCPUs (AMD EPYC 9755).", "PBEsol single points in our DFT code, with a search for lower electronic states and Berry phases (95 atoms): 506 s on 8 vCPUs (AMD EPYC 9755).", "LDA single points in our DFT code, with a search for lower electronic states and Berry phases (95 atoms): 467 s on 8 vCPUs (AMD EPYC 9755).", "r²SCAN+rVV10 single points in our DFT code, with a search for lower electronic states (95 atoms): 225 s on 8 vCPUs (AMD EPYC 9755)."]}